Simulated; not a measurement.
{"formula": "Li3InAs2", "space_group": "Ibam", "property": "spin–orbit splittings at the band edges", "method": {"name": "r²SCAN with spin–orbit coupling", "program": "dft", "known_error": "In our tests on 11 semiconductors with no atom heavier than tellurium, r²SCAN's split-off energies were typically 5% under the measured ones (in Carrier and Wei, arXiv:cond-mat/0403409), while its gaps are usually too narrow, and its spin splittings have had only one test against measurement (Sakano et al., arXiv:1205.3005)."}, "notes": ["The bands, and so the gap, were made self-consistent with spin–orbit coupling, with no atom moved.", "The crystal has an inversion, which with time reversal keeps every level twofold, so no band's spins are split.", "Coordinates of k are in the reciprocal axes of the conventional cell."], "structure": {"cell": {"a": 5.575, "b": 13.31, "c": 6.476}, "sites": [["Li", "4a", 0, 0, 0.25], ["Li", "8j", 0.2588, 0.3161, 0], ["In", "4b", 0.5, 0, 0.25], ["As", "8j", 0.2467, 0.1213, 0]], "relaxed_in": "r²SCAN", "starting_structure": "a calculated one from the Open Quantum Materials Database"}, "values": {"r²SCAN_gap_without_the_coupling_eV": 0.66, "r²SCAN_gap_with_the_coupling_eV": 0.57, "valence_top_at": "Γ", "conduction_bottom_at": "zone-boundary point k = (0, 1, 0)", "valence_split_off_energy_eV": 0.27, "valence_spin_splitting_meV": 0, "valence_spin_splitting_coefficient_α_eV_Å": 0, "conduction_spin_splitting_meV": 0, "conduction_spin_splitting_coefficient_α_eV_Å": 0}, "ground_state": {"method": "r²SCAN", "program": "dft", "energy_above_hull_meV_per_atom": 58, "magnetic_order": "none"}, "notes_on_the_results": {"notes": ["Without the coupling, the valence edge at Γ has three levels within 247 meV. With it, the second pair of levels there lies 108 meV lower than the first, and the third 408 meV lower. That fits one threefold level which the crystal field has split, with a split-off energy of 272 meV, though the levels' orbitals weren't examined.", "Without the coupling, the conduction edge isn't a threefold level that lies clear of the other bands, so it gets no split-off energy.", "The remaining notes are on the crystal's structure and ground state.", "At its size, the gap in r²SCAN is typically 20 to 40% too narrow, by our tests, and can be under half the real one."]}, "run_times": {"this_property": ["r²SCAN+SOC single point with band energies (12 atoms, 75 k-points, with a search for the band edges over many further k-points): 15 s on 16 vCPUs (Intel Xeon)."]}}